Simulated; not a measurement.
{"formula": "Sm5Pt2O12", "space_group": "C2/m", "property": "relaxed structure and formation energy", "method": {"name": "r²SCAN", "program": "our DFT code", "known_error": "On compounds of trivalent lanthanides with 4f in the core in our tests, it missed measured volumes by 1.5% and five formation enthalpies by 0.1 eV per atom on average. Its competing phases and elements may have used any of our builds. Put on one zero, their energies agreed within 0.13 meV per atom in nine of ten, but about one magnetic run in fifty ended in another state."}, "notes": ["A learned potential took the relaxation's first steps, and DFT finished it. No distortion of lower symmetry was looked for, except any that an order of spins or orbitals brings, so the crystal may be unstable against one.", "The values with spin–orbit coupling rest on a further run, with no atom moved and the spins started along c. All the others leave it out. The coupling's change in the states at the Fermi level is from a coarse mesh of k-points, which in our tests left it up to 0.06 per eV per atom off.", "The hull is built from a list of measured and predicted phases of these elements, in the same method. Most of those were relaxed by a learned potential and then loosely by DFT, which in a few left the potential's cell as it was.", "The states at the Fermi level are averaged over about 0.1 eV.", "A label such as Sm1 counts that element's sites, in the structure's order.", "The formation energy is relative to rhombohedral Sm, fcc Pt and O₂ molecules.", "Our list of phases has no other structure of this formula, so none was compared.", "Sm is calculated as trivalent, with its 4f electrons held in the core, so their moment and levels are left out. Its PAW file is pslibrary's, regenerated with an added f projector that was set by agreement with VASP.", "Holding 4f in the core leaves false steps in formation energy from one lanthanide to the next. In our tests against measurement, and relative to La₂O₃, the sesquioxides in plain r²SCAN are bound too weakly by 0.4 eV for each Pr, 0.25 for Nd and 0.1 for Sm, and too strongly by up to 0.1 for Tb to Er and 0.2 for Tm. Gd's and Lu's, with 4f in the valence, are 0.15 and 0.2 too weak on that scale. The steps are smaller in alloys. The energy above the hull mostly cancels these steps. A frozen 4f shell overstates the lanthanides' contraction.", "Without a U, r²SCAN can turn an insulating oxide or halide with moments into a metal.", "Its values with spin–orbit coupling are our DFT code's without it, plus the changes that VASP finds in r²SCAN, since our DFT code can't add it with our PAW files that hold 4f electrons in the core.", "r²SCAN can give a metal moments that are too large, or that the real one lacks, and can choose the wrong order."], "caution": "Some of these results are doubtful; see the notes after them.", "values": {"formation_energy_eV_per_atom": -2.739, "energy_above_hull_meV_per_atom": 4, "band_gap_eV": 0.0, "states_at_fermi_level_per_eV_per_atom": 0.29, "unenhanced_sommerfeld_coefficient_mJ_per_K2_per_mol_of_atoms": 0.69, "density_g_per_cm3": 8.26, "volume_Å3_per_atom": 14.12, "magnetic_order_without_4f_moments": "ferromagnetic", "kind_of_order_is_decided_in_this_method": false, "net_moment_without_4f_moments_μB_per_formula_unit": 1.0, "formation_energy_with_spin_orbit_eV_per_atom": -2.736, "band_gap_with_spin_orbit_eV": 0.0, "states_at_fermi_level_with_spin_orbit_per_eV_per_atom": 0.39, "dimensions_of_bonding": 3, "is_polar": false, "nearest_neighbours_Å": {"Pt–O": 1.98, "Sm–O": 2.32}, "neighbours": {"Sm1": "6 O (4 at 2.37 and 2 at 2.38 Å) [SmO₆ octahedron, angles 78 to 102°]", "Sm2 and Sm3": "7 O at 2.32 to 2.48 Å", "Pt": "6 O (2 at 1.98, 2 at 1.99 and 2 at 2.02 Å) [PtO₆ octahedron, angles 82 to 98°]", "O1": "2 Pt at 1.98 Å (98° apart) and 1 Sm at 2.38 Å", "O2": "2 Pt at 2.02 Å (98° apart) and 2 Sm at 2.44 and 2.48 Å", "O3": "4 Sm at 2.34 to 2.39 Å", "O4": "1 Pt at 1.99 Å and 3 Sm (1 at 2.32, 1 at 2.42 and 1 at 2.44 Å)"}, "shortest_distances_of_other_pairs_Å": {"Pt–Pt": 2.98, "Sm–Pt": 3.41, "Sm–Sm": 3.52}, "lowest_mixture_of_other_formulas": [{"formula": "Sm2Pt2O7", "space_group": "Fd-3m", "share_of_atoms": 0.579, "formation_energy_eV_per_atom": -2.183, "structure_is_from": "the Materials Project"}, {"formula": "Sm2O3", "space_group": "Ia-3", "share_of_atoms": 0.263, "formation_energy_eV_per_atom": -3.729, "structure_is_from": "the Materials Project"}, {"formula": "Sm2O2(O2)", "space_group": "C2/m", "share_of_atoms": 0.158, "formation_energy_eV_per_atom": -3.156, "structure_is_by_analogy": true}], "energy_above_that_mixture_meV_per_atom": 4}, "structure": {"cell": {"a": 12.642, "b": 6.029, "c": 7.363, "beta": 107.06}, "sites": [["Sm", "2a", 0, 0, 0], ["Sm", "4i", 0.3008, 0, 0.1405], ["Sm", "4i", 0.3048, 0, 0.6647], ["Pt", "4h", 0, 0.2475, 0.5], ["O", "4i", 0, 0, 0.3238], ["O", "4i", 0.5, 0, 0.6796], ["O", "8j", 0.152, 0.2488, 0.0742], ["O", "8j", 0.1642, 0.2624, 0.583]], "relaxed_in": "r²SCAN", "before_relaxation": {"source": "a calculated one from the Alexandria database", "space_group": "C2/m", "cell": {"a": 12.725, "b": 6.09, "c": 7.428, "beta": 107.09}, "sites": [["Sm", "2a", 0, 0, 0], ["Sm", "4i", 0.3003, 0, 0.1402], ["Sm", "4i", 0.3046, 0, 0.6648], ["Pt", "4h", 0, 0.2476, 0.5], ["O", "4i", 0, 0, 0.3225], ["O", "4i", 0.4999, 0, 0.681], ["O", "8j", 0.152, 0.2486, 0.0741], ["O", "8j", 0.1654, 0.264, 0.5838]]}}, "notes_on_the_results": {"notes": ["Through its 6 O, Sm1 shares edges with 2 Sm, and corners with 8 Sm (Sm–O–Sm 124 to 126°) and 4 Pt. Through its 7 O, Sm2 shares edges with 7 Sm and 2 Pt, and corners with 3 Sm. Through its 7 O, Sm3 shares edges with 6 Sm and 2 Pt, and corners with 3 Sm and 2 Pt. Through its 6 O, Pt shares edges with 4 Sm and 2 Pt, and corners with 4 Sm.", "The relaxed crystal is itself among the listed phases, one from Alexandria.", "The magnetic order is undecided, since the lowest states are too close to rank with confidence.", "It has no gap, as the valence and conduction bands overlap, by at least 0.27 eV.", "In VASP's r²SCAN it has no gap with spin–orbit coupling, as the valence and conduction bands, of both spins together, overlap by at least 0.21 eV. Without it there is none, as they overlap by at least 0.27 eV. The two overlaps come from different k-points, so a change in them needn't all be the coupling's."]}, "run_times": {"relaxation_and_ground_state": ["The learned potential PET-OMat, first guess at the structure, which DFT may not use (19 atoms): 10 s on 4 vCPUs (AMD EPYC).", "Our DFT code, r²SCAN single point, 2 runs (19 atoms): 11 s (72 k-points, light settings) and 26 s (36 k-points, spin-polarised) on 4 vCPUs (Intel Xeon).", "Our DFT code, r²SCAN single point, 18 runs (spin-polarised): from 6 s (19 atoms, 72 k-points, light settings) to 86 s (38 atoms, 180 k-points) on 16 vCPUs, summing to 8.8 min.", "Our DFT code, r²SCAN relaxation (19 atoms, 135 k-points, spin-polarised, 5 steps): 33 s on 16 vCPUs (Intel Xeon).", "Our DFT code, r²SCAN single point with band energies, 5 runs (19 atoms, 360 k-points, spin-polarised): from 37 s (bands at 30 k-points) to 75 s (bands at 238 k-points) on 16 vCPUs (Intel Xeon), summing to 4.9 min."]}}